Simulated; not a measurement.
{"formula": "ScMg2ZrAg2Au2", "space_group": "P-4m2", "property": "orbital make-up of the electronic states", "method": {"name": "r²SCAN, with Löwdin's projections of the states", "program": "our DFT code", "known_error": "In our tests on 61 crystals, our DFT code and VASP agreed within 0.05 eV on a centre and 1 point on a share nine times in ten, but another choice of orbitals often changes a share by 10 to 60% of itself, and typically moves a centre by 0.1 eV, or by 0.3 for an early metal's d and 0.7 for a metal's p."}, "notes": ["Our DFT code projects the states on free atoms' orbitals, made orthogonal by Löwdin's method, and our own script averages over energy, so counts and shares are approximate.", "A shell's centre is the mean energy of the middle 80% of its filled states, over all its element's atoms, and its marks are the means around their 10% and 90% points. Its count includes its share of the bonds, so a formally empty shell has one too.", "Energies are from the Fermi level, and states are counted down to −12 eV, or −17 for Sc 3d and Zr 4d. A shell may have gaps between its marks, so its centre is a mean and needn't be a level. Weight in a distant band can pull a mark far out, and the centre too.", "Densities of states are of both spins, and are converged to about 5%, except beside narrow peaks and in dips. Those at the Fermi level are averaged over about 0.1 eV, so beside a steep edge they take in its tail.", "The rest of the states lies in shells that aren't named, such as most elements' outer s, or in no orbital, as between the atoms. Most metals' empty p shells aren't projected on, so their neighbours' counts and shares take in part of that weight.", "The d shell of Sc is wide enough to take in part of the neighbours' states, so its weight in the filled states and at the Fermi level can be too high.", "These states are calculated without spin–orbit coupling, which would split Au 5d."], "structure": {"cell": {"a": 4.734, "c": 6.663}, "sites": [["Sc", "1a", 0, 0, 0], ["Mg", "1b", 0.5, 0.5, 0], ["Mg", "1d", 0, 0, 0.5], ["Zr", "1c", 0.5, 0.5, 0.5], ["Ag", "2g", 0, 0.5, 0.2483], ["Au", "2g", 0, 0.5, 0.745]], "relaxed_in": "r²SCAN", "starting_structure": "a calculated one from the Open Quantum Materials Database"}, "values": {"filled_shells": {"Sc 3d": {"electrons_per_atom": 2.0, "centre_eV": -1.98, "lower_mark_eV": -5.6, "upper_mark_eV": -0.2}, "Zr 4d": {"electrons_per_atom": 3.4, "centre_eV": -2.16, "lower_mark_eV": -5.8, "upper_mark_eV": -0.2}, "Ag 4d": {"electrons_per_atom": 9.8, "centre_eV": -5.34, "lower_mark_eV": -6.0, "upper_mark_eV": -4.4}, "Au 5d": {"electrons_per_atom": 9.6, "centre_eV": -5.09, "lower_mark_eV": -5.9, "upper_mark_eV": -4.2}}, "states_at_the_fermi_level_per_eV_per_atom": 0.6, "mean_states_per_eV_per_atom_in_ranges_from_the_fermi_level": {"−1.5 to 0 eV": 0.5, "−0.3 to 0 eV": 0.59, "0 to 0.3 eV": 0.51, "0 to 1.5 eV": 0.42}, "shares_at_the_fermi_level_percent": {"Zr 4d": 37, "Sc 3d": 25, "Au 5d": 4, "Ag 4d": 4, "the rest": 30}, "states_at_the_fermi_level_per_eV_per_atom_of_its_element": {"Sc 3d": 1.22, "Zr 4d": 1.76, "Ag 4d": 0.086, "Au 5d": 0.1}}, "ground_state": {"method": "r²SCAN", "program": "our DFT code", "energy_above_hull_meV_per_atom": 3, "magnetic_order": "none"}, "notes_on_the_results": {"notes": ["Within 1.5 eV of the Fermi level the density of states, per eV and atom and averaged over about 0.1 eV, is highest (0.86) at the upper end of that range. Within 1.5 eV of the Fermi level it is lowest (0.26) at +0.60 eV."]}, "run_times": {"this_property": ["Our DFT code, r²SCAN single point with density of states (8 atoms, 384 k-points, 1,960-point k-mesh for the density of states): 30 s on 16 vCPUs (AMD EPYC)."]}}